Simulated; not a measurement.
{"formula": "CaFe2C2", "space_group": "Fddd", "property": "relaxed structure and formation energy", "method": {"name": "r²SCAN", "program": "dft", "known_error": "On alloys and other crystals with few anions or none in our tests, it missed measured formation enthalpies by 0.05 eV per atom and volumes by 1.5% on average. Its competing phases and elements may have used any of our builds. Put on one zero, their energies agreed within 0.13 meV per atom in nine of ten, but about one magnetic run in fifty ended in another state."}, "notes": ["A learned potential took the relaxation's first steps, and DFT finished it. No distortion of lower symmetry was looked for, except any that an order of spins or orbitals brings, so the crystal may be unstable against one.", "The hull is built from a list of measured and predicted phases of these elements, in the same method. Most of those were relaxed by a learned potential and then loosely by DFT, which in a few left the potential's cell as it was.", "In our tests the cohesive energies of 22 transition metals missed by 0.4 eV per atom on average, and a compound carries its elements' errors in proportion.", "The states at the Fermi level are averaged over about 0.1 eV.", "Our list of phases has no other structure of this formula, so none was compared.", "r²SCAN puts the magnetic metals Cr, Fe and Co too low in energy beside many of their compounds, so one that has been made can seem unstable, most of all where that element is among its competing phases. In our tests, the formation energies of CoSb, Co₂P, Zr₂Co, HfCo₂, FeGe, FeSi and Cr₃Si lay about 0.1 to 0.2 eV per atom above measured ones, but those of Pt's alloys with Cr or Fe (CrPt₃, FePt, FePt₃ and Fe₃Pt) lay about as far below."], "structure": {"origin_choice": 2, "cell": {"a": 5.739, "b": 8.319, "c": 9.201}, "sites": [["Ca", "8a", 0.125, 0.125, 0.125], ["Fe", "16g", 0.125, 0.125, 0.4929], ["C", "16f", 0.125, 0.4446, 0.125]], "relaxed_in": "r²SCAN", "before_relaxation": {"source": "a calculated one, made by putting other elements into a structure from the Materials Project or the Crystallography Open Database and relaxing it with the learned potential PET-OMat", "space_group": "Fddd", "origin_choice": 2, "cell": {"a": 5.753, "b": 8.397, "c": 9.311}, "sites": [["Ca", "8a", 0.125, 0.125, 0.125], ["Fe", "16g", 0.125, 0.125, 0.4935], ["C", "16f", 0.125, 0.4448, 0.125]]}}, "values": {"formation_energy_eV_per_atom": -0.017, "energy_above_hull_meV_per_atom": 123, "cohesive_energy_eV_per_atom": 5.35, "band_gap_eV": 0.0, "states_at_fermi_level_per_eV_per_atom": 0.24, "unenhanced_sommerfeld_coefficient_mJ_per_K2_per_mol_of_atoms": 0.56, "density_g_per_cm3": 5.32, "volume_Å3_per_atom": 10.98, "magnetic_order": "none", "dimensions_of_bonding": 3, "is_polar": false, "nearest_neighbours_Å": {"Fe–C": 1.89, "Ca–C": 2.66}, "neighbours": {"Ca": "6 C (2 at 2.66 and 4 at 2.77 Å) and 8 Fe (4 at 2.75 and 4 at 3.12 Å) [4 more C at 3.24 Å]", "Fe": "4 C (2 at 1.89 and 2 at 1.93 Å), 3 Fe (1 at 2.43 and 2 at 2.53 Å) and 4 Ca (2 at 2.75 and 2 at 3.12 Å) [FeC₄ tetrahedron, angles 97 to 127°]", "C": "4 Fe (2 at 1.89 and 2 at 1.93 Å) and 3 Ca (1 at 2.66 and 2 at 2.77 Å)"}, "shortest_distances_of_other_pairs_Å": {"Ca–Ca": 3.42}, "lowest_mixture_of_other_formulas": [{"formula": "Ca2C3", "space_group": "C2/m", "share_of_atoms": 0.5, "formation_energy_eV_per_atom": -0.28, "structure_is_from": "our own calculations"}, {"formula": "Fe", "share_of_atoms": 0.4}, {"formula": "C", "share_of_atoms": 0.1}], "energy_above_that_mixture_meV_per_atom": 123}, "notes_on_the_results": {"notes": ["Through its 6 C, Ca shares edges with 4 Ca and 6 Fe, and corners with 4 Ca (Ca–C–Ca 156°) and 12 Fe. Through its 4 C, Fe shares edges with 3 Ca and 3 Fe, and corners with 6 Ca and 6 Fe (Fe–C–Fe 127 to 144°).", "The formation energy is relative to fcc Ca, ferromagnetic bcc Fe and graphite.", "The relaxed crystal is itself among the listed phases, one from Alexandria.", "No lower state came from starting with parallel or opposed spins.", "Its electrons could fill whole bands, but these overlap the next by at least 0.72 eV."]}, "run_times": {"relaxation_and_ground_state": ["The learned potential PET-OMat, first guess at the structure, which DFT may not use (10 atoms): 8 s on 4 vCPUs (Intel Xeon).", "r²SCAN single point, 11 runs (10 atoms): from 9 s (288 k-points, light settings) to 35 s (7×7×7 k-mesh, spin-polarised, light settings) on 4 vCPUs (AMD EPYC), summing to 3.5 min.", "r²SCAN single point, 8 runs (spin-polarised, light settings): from 9 s (10 atoms, 7×7×7 k-mesh) to 16 s (20 atoms, 144 k-points) on 16 vCPUs (AMD EPYC), summing to 97 s.", "r²SCAN relaxation, 3 runs (10 atoms): from 8 s (360 k-points, 6 steps) to 31 s (7×7×7 k-mesh, spin-polarised, 10 steps) on 16 vCPUs (AMD EPYC), summing to 65 s.", "r²SCAN single point with band energies, 2 runs (10 atoms, 8×8×8 k-mesh): 9 s (bands at 367 k-points) and 18 s (bands at 1,168 k-points) on 16 vCPUs (AMD EPYC).", "r²SCAN single point with band energies, 2 runs (10 atoms, 8×8×8 k-mesh): 15 s (bands at 34 k-points) and 20 s (bands at 41 k-points) on 4 vCPUs (AMD EPYC).", "Together these used 67 vCPU-minutes."]}}